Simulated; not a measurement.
{"formula": "SiSeS", "space_group": "Cmmm", "property": "point defect", "of": {"defect": "Fe on Si's site"}, "method": {"name": "HSE06 supercell at one k-point, with the atoms held where r²SCAN+rVV10 left them after a search in PBEsol, and corrected for its size", "program": "VASP 6.6.1, with our DFT code for the band gap and the permittivities, and pydefect 0.10.1 for the correction", "known_error": "Twelve levels of V to Ni in five semiconductors, none an oxide or halide, lay 0.2 eV too near the valence band on average and up to 0.75."}, "notes": ["Charges from +2 to −4 were calculated, in a supercell of 48 atoms whose images lie 11.0 Å apart. There, at one mean-value k-point, away from Γ, VASP relaxed 35 defect structures with PBEsol, and then, with r²SCAN+rVV10, the best at each charge that the defect held. A relaxation stops, often at its first step in the second functional, once it is predicted to gain under 4 meV more in the first or 8 meV in the second, and that gain is counted. One that runs out of steps may have up to 50 meV left. The size correction (after Kumagai and Oba) uses a static permittivity of 3.8 to 8.2 by axis.", "VASP then ran HSE06 on five of the defect's structures and on the perfect cell, with the atoms held. Those are the states that were stable in r²SCAN or might become so, with any other spin that lay lowest in PBEsol but that neither of the two could hold, and the hybrid hasn't tested any other charge. The valence-band top is the perfect cell's highest level, moved by r²SCAN's step from its k-point to the true top, and the gap of 3.0 eV is HSE06's by our DFT code.", "Only the nearest neighbours are listed, so longer bonds may be left out.", "The remaining notes are on the crystal's structure and ground state.", "The gap in r²SCAN+rVV10 is typically 20 to 30% too narrow, by our tests."], "caution": "Some of these results are doubtful; see the notes after them.", "values": {"host_band_gap_eV": 3.04, "stable_charges": [0, -1, -2], "transition_levels": [{"charges": "0/-1", "above_valence_band_eV": 0.7, "below_conduction_band_eV": 2.34}, {"charges": "-1/-2", "above_valence_band_eV": 2.72, "below_conduction_band_eV": 0.32}]}, "structure": {"cell": {"a": 9.968, "b": 8.499, "c": 3.508}, "sites": [["Si", "4g", 0.139, 0, 0], ["Se", "4h", 0.2869, 0, 0.5], ["S", "4i", 0, 0.1907, 0]], "relaxed_in": "r²SCAN+rVV10", "starting_structure": "a calculated one from the Alexandria database"}, "ground_state": {"method": "r²SCAN+rVV10", "program": "our DFT code", "energy_above_hull_meV_per_atom": 16, "magnetic_order": "none"}, "notes_on_the_results": {"notes": ["As the Fermi level rises through the gap, the defect's charge goes from 0 to −1, then −2. (0/−1) lies 0.70 eV above the valence-band top and 2.34 eV below the conduction-band bottom. (−1/−2) lies 2.72 eV above the valence-band top and 0.32 eV below the conduction-band bottom. No positive state was found to be stable in the gap (though the crossing (+1/0) lies only 0.44 eV inside the valence band).", "Counting from the valence-band top, the study from r²SCAN+rVV10's energies, in the same gap, has (+1/0) at 0.09 eV; (0/−1) at 1.06 eV; (−1/−2) at 2.97 eV.", "At a charge of −2, with four unpaired electrons and 94% of the atoms' spin on one Fe, it has 2 S at 2.30 Å, 2 Se at 2.42 Å and 1 Si at 2.71 Å, where Si had 2 S at 2.13 Å, 2 Se at 2.29 Å and 1 Si at 2.77 Å. At a charge of −1, with five unpaired electrons and 85% of the atoms' spin on one Fe, it has 2 S at 2.26 Å and 2 Se at 2.40 Å, where Si had 2 S at 2.13 Å and 2 Se at 2.29 Å. At a charge of 0, with four unpaired electrons and 93% of the atoms' spin on one Fe, it has 2 S at 2.19 Å and 2 Se at 2.35 Å, where Si had 2 S at 2.13 Å and 2 Se at 2.29 Å.", "In HSE06 some of the charge is in a band at a charge of +2, so that state is left out.", "At a charge of +1, HSE06 leaves a force of 0.8 eV/Å, net of any in the perfect cell, on an atom of a localised state that misses being stable by 0.44 eV, so that state might gain up to some tenths of an eV by relaxing.", "At a charge of −4 at least one starting structure didn't settle, or rearranged the whole cell, and is left out. Where Fe has a partly filled d or f shell, its levels are less sure, since its structures and spins come from semilocal functionals, and a hybrid too can misplace such a shell.", "HSE06 often makes so wide a gap too narrow, by a few tenths of an eV or, in the widest, by over 2 eV, so levels may lie further from one edge or both than is given, and one just inside the true gap may be missed."]}, "run_times": {"this_property": ["Our DFT code, r²SCAN single point, 2 runs (6 atoms): 6 s (64 k-points) and 10 s (288 k-points) on 4 vCPUs (AMD EPYC).", "Our DFT code, r²SCAN single point with band energies, 2 runs (6 atoms, 64 k-points): 6 s (bands at 11 k-points) and 10 s (bands at 95 k-points) on 4 vCPUs (AMD EPYC).", "Our DFT code, HSE06 single point with band energies (6 atoms, 64 k-points, bands at 2 k-points): 22 s on 16 vCPUs (Intel Xeon).", "Our DFT code, r²SCAN single point with band energies (6 atoms, 128 k-points, bands at 4 k-points): 6 s on 4 vCPUs (Intel Xeon).", "Our DFT code, r²SCAN DFPT Γ-point phonons, permittivity and Born charges with their ground state (6 atoms, 96 k-points, 324-point k-mesh for the density and further k-points of its own for the field's response): 41 s on 16 vCPUs (Intel Xeon).", "pydefect, finite-size charge corrections, 41 runs: 1 to 3 s each on 4 vCPUs (AMD EPYC), summing to 93 s.", "Its runs, timed or not, include those on the perfect crystal, and the semilocal search for the defect's structures."]}}